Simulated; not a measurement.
{"material": "amorphous SiO₂/largely crystalline HfO₂ with an oxide layer of 50% Sc and 50% Tc", "family": "dipole layers between amorphous silica and largely crystalline hafnia", "design": {"dopant": "Sc", "codopant": "Tc", "share": 50}, "added_cations_1e14_per_cm2": {"Sc": 3.63, "Tc": 3.63}, "method": "Learned potentials made this structure. NEP89 quenched the two films, and PET-MAD relaxed them, and then, with every mass set to 25 u, melted the middle of the stack at 5000 K, held it at 3200 K for 4.5 ps, cooled it to 1400 K in 9 ps and then to 100 K, and relaxed it. r²SCAN at 500 eV (PAW, Γ point, dipole correction) then relaxed it for up to 12 steps, towards 0.12 eV/Å. Atoms tagged 0 stayed where the potentials put them, and those tagged 2 moved as one body. The undoped stacks' and crystalline oxides' values were calculated beforehand in the DFT code, with the same PAW files. A threshold shift is the vacuum step of a blank, which is the same stack with a layer of HfO₂, less this stack's. In trials with Tc alone, no chain of bonds joined the silica to the hafnia in 8 of 11 cells. The shift of such a cell is that of two separate faces with the oxide between them, and not of a bonded gate stack.", "check_against_measurements": "This method missed its check: for six elements, differences between mean shifts were 0.32 V off, where 0.25 was allowed and predicting no change gives 0.44. That supports a large change's direction, and not its size. The other quantities are unchecked. Measured with Sc alone, in other stacks: −0.05 V for a whole film of its oxide, with fixed charge taken out (Adachi et al., ECS Transactions 11(4), 157, 2007). No measured shift was compared for Tc.", "limits": "There is no silicon channel, gate metal or fixed charge, and the layer was put at the interface by hand. The potentials have no explicit long-range electrostatics. PET-MAD's energies favour large dipoles more than r²SCAN's do, so it probably exaggerates differences between layers. The slab's free faces can set its gap. The melt's height is fixed by an assumed volume for each oxide, which the added thickness mostly repeats.", "note": "This is one small glass. Its step scatters from glass to glass by 0.6 to 1.2 V, depending on the layer, so only the mean of many is a prediction. A state's shares are as the DFT code divides it among the atoms, and another division would give other shares.", "zero_of_the_shifts": "The blank only adds HfO₂ to HfO₂, which should shift nothing, yet its vacuum step lies 0.26 ± 0.05 V from that of the stack with no layer, for an unknown cause. So the zero of these shifts is unsure by about that much, and those from the blank were mostly more negative than the measured ones. This layer's mean shift is negative from the blank and positive from the stack with no layer, so the calculation doesn't show which way it moves a threshold.", "threshold_shift_of_all_cells_V": {"mean": -0.241, "standard_error": 0.084, "cells": 105, "mean_from_the_stack_with_no_layer": 0.039}, "r2SCAN": {"vacuum_step_hafnia_less_silica_eV": -2.321, "slab_gap_eV": 0.391, "highest_filled_state_shares": {"O": 0.96, "Si": 0.03, "Hf": 0.0, "Tc": 0.01, "Sc": 0.0}, "lowest_empty_state_shares": {"O": 0.48, "Si": 0.01, "Hf": 0.01, "Tc": 0.49, "Sc": 0.01}, "threshold_shift_V": 0.376, "largest_force_left_eV_per_angstrom": 0.49, "dopants": {"Sc": {"effective_coordination_number": 4.54, "oxygen_bond_angstrom": 2.056, "share_of_its_oxygens_on_Si": 0.29, "share_of_its_oxygens_on_Hf": 0.47}, "Tc": {"effective_coordination_number": 4.02, "oxygen_bond_angstrom": 1.731, "share_of_its_oxygens_on_Si": 0.24, "share_of_its_oxygens_on_Hf": 0.18}}, "Si_O_Si_bridges": 42, "oxygens_on_one_Si": 12, "O_O_bonds": 0}, "structure_from_the_learned_potentials": {"cell_angstrom": [10.5, 10.5, 31.0], "elements": "O O O O O Si Si O Si Si Si Si O O O O O O Si O O O Si O Si Si O Si Si O O O O O O Si O O O O Si O O O O Si Si Si O O O Si Si Si O O O O O O O Si O O O Si O O Si Si O O Hf Hf O Hf Hf O Hf O O O O O Hf O O O O Hf O O Hf Hf Hf Hf Hf O Hf O O Hf Hf O O O O O O O O Hf O O Hf O Hf O O O O O Hf O O Hf O O O O O Hf O O O O Hf O Hf O O O Hf O Tc O O O O O O O O O O Sc O Tc O Sc O O Sc Sc Tc O O Tc O O O O", "tags": "1110001010101101001111000100110001011100111010110101001111011100011100002121211222111211111221211111222121112222222222212111111221222111211212221111111111111111111111111111", "positions_angstrom": [[7.494, 9.614, 13.031], [2.134, 5.347, 10.565], [8.777, 5.451, 12.962], [3.056, 2.138, 5.494], [9.836, 2.84, 7.786], [6.588, 8.017, 8.743], [9.94, 6.517, 12.665], [6.633, 6.939, 7.539], [2.981, 6.648, 10.112], [5.746, 5.693, 7.051], [6.025, 3.511, 11.533], [9.728, 3.36, 6.232], [3.694, 1.012, 11.349], [0.278, 8.901, 9.056], [7.892, 8.933, 8.589], [0.546, 1.68, 9.865], [4.562, 0.267, 6.661], [6.863, 2.815, 7.726], [5.841, 6.601, 11.361], [9.007, 9.678, 10.833], [7.316, 2.808, 12.147], [6.644, 7.399, 10.221], [1.737, 2.535, 6.327], [1.404, 1.349, 7.403], [3.181, 6.99, 6.907], [0.512, 5.3, 10.317], [0.522, 5.616, 8.736], [4.098, 9.515, 7.528], [9.042, 9.503, 12.451], [1.036, 9.104, 16.928], [2.936, 9.624, 8.679], [5.341, 8.984, 8.417], [10.031, 4.957, 6.357], [9.944, 0.13, 13.158], [1.696, 6.51, 6.505], [1.744, 9.216, 9.73], [2.19, 7.946, 10.605], [2.18, 7.115, 15.204], [3.284, 7.019, 8.541], [5.412, 4.876, 8.412], [3.934, 0.21, 14.575], [2.752, 2.887, 9.901], [4.312, 6.53, 10.967], [1.871, 3.975, 7.096], [4.639, 3.375, 12.403], [6.883, 3.196, 6.132], [1.736, 5.591, 14.717], [3.881, 3.28, 13.786], [3.531, 8.483, 6.405], [2.92, 4.552, 14.1], [0.426, 2.668, 5.372], [2.241, 8.582, 15.92], [5.512, 3.273, 8.527], [0.095, 1.511, 8.359], [1.515, 2.328, 12.395], [0.722, 5.93, 13.52], [3.361, 1.7, 14.048], [9.554, 8.053, 13.014], [6.562, 4.777, 6.002], [4.946, 9.773, 13.706], [6.622, 8.11, 15.106], [9.27, 9.56, 9.213], [9.449, 0.382, 8.261], [4.343, 6.039, 6.326], [8.344, 2.953, 5.524], [6.245, 8.784, 13.583], [5.639, 2.904, 10.077], [5.947, 7.453, 12.743], [0.892, 5.282, 7.197], [4.426, 1.811, 6.284], [4.299, 2.592, 7.708], [5.72, 2.302, 5.436], [7.452, 1.852, 25.198], [0.427, 3.53, 21.412], [2.199, 0.708, 25.618], [5.72, 0.357, 20.423], [3.952, 1.859, 25.198], [5.699, 9.35, 21.898], [7.618, 3.362, 21.466], [2.196, 5.962, 25.626], [0.449, 3.112, 23.619], [9.199, 8.402, 25.567], [5.799, 4.133, 21.837], [7.25, 1.639, 20.505], [9.244, 0.322, 20.412], [5.704, 0.708, 25.621], [2.159, 7.736, 20.32], [7.765, 6.523, 17.589], [0.159, 4.782, 19.719], [7.539, 8.339, 21.514], [9.13, 9.483, 21.962], [0.447, 5.637, 23.811], [3.947, 7.112, 25.196], [0.93, 8.13, 18.886], [9.2, 9.77, 24.089], [2.513, 0.698, 20.348], [3.963, 4.715, 21.124], [9.487, 2.023, 21.445], [8.828, 5.778, 19.5], [7.604, 6.521, 20.797], [9.197, 5.96, 25.629], [0.449, 1.855, 25.199], [5.701, 9.773, 24.093], [2.427, 9.947, 21.926], [5.699, 5.964, 25.625], [9.661, 7.582, 19.427], [7.503, 9.644, 20.018], [2.17, 4.452, 21.983], [7.452, 0.387, 23.801], [5.699, 3.15, 25.573], [9.2, 3.147, 25.581], [2.198, 9.776, 24.089], [2.196, 8.403, 25.562], [0.448, 8.363, 23.609], [7.45, 7.109, 25.198], [0.448, 0.39, 23.803], [9.199, 4.519, 24.106], [7.459, 3.11, 23.62], [5.696, 8.404, 25.568], [2.62, 0.703, 18.232], [3.95, 8.364, 23.61], [1.343, 6.483, 17.886], [1.6, 4.626, 18.18], [5.997, 8.637, 17.784], [4.667, 0.569, 15.943], [4.291, 10.253, 17.701], [4.126, 9.619, 19.771], [7.454, 8.359, 23.611], [3.948, 5.636, 23.813], [3.25, 4.616, 19.317], [3.953, 0.39, 23.805], [5.699, 4.524, 24.103], [2.201, 3.149, 25.573], [9.145, 1.041, 18.503], [9.179, 4.56, 21.929], [5.877, 0.828, 18.44], [0.448, 7.111, 25.195], [4.228, 1.622, 20.788], [3.669, 8.338, 21.398], [9.198, 0.703, 25.619], [0.567, 10.164, 19.62], [7.451, 5.636, 23.812], [2.196, 4.522, 24.102], [3.951, 3.112, 23.616], [9.839, 3.283, 15.958], [9.153, 4.815, 15.989], [1.388, 2.294, 20.215], [8.419, 2.373, 16.375], [10.226, 4.02, 10.849], [10.334, 6.566, 11.092], [7.902, 3.92, 19.468], [2.481, 9.865, 14.76], [4.794, 5.777, 16.574], [1.205, 4.681, 15.956], [3.571, 8.622, 16.819], [0.907, 1.041, 13.962], [0.195, 3.081, 17.578], [4.794, 4.099, 16.572], [6.082, 3.542, 17.543], [7.496, 2.144, 18.395], [10.083, 2.994, 14.204], [6.377, 5.1, 11.468], [9.085, 3.633, 12.376], [0.573, 0.789, 17.702], [2.196, 1.668, 10.905], [3.278, 3.458, 17.045], [0.534, 1.366, 15.83], [7.242, 8.007, 16.815], [8.51, 9.085, 16.896], [1.615, 10.323, 10.89], [4.504, 6.565, 21.228], [5.121, 3.463, 14.914]]}, "structure_after_r2SCAN": {"cell_angstrom": [10.5, 10.5, 31.0], "elements": "O O O O O Si Si O Si Si Si Si O O O O O O Si O O O Si O Si Si O Si Si O O O O O O Si O O O O Si O O O O Si Si Si O O O Si Si Si O O O O O O O Si O O O Si O O Si Si O O Hf Hf O Hf Hf O Hf O O O O O Hf O O O O Hf O O Hf Hf Hf Hf Hf O Hf O O Hf Hf O O O O O O O O Hf O O Hf O Hf O O O O O Hf O O Hf O O O O O Hf O O O O Hf O Hf O O O Hf O Tc O O O O O O O O O O Sc O Tc O Sc O O Sc Sc Tc O O Tc O O O O", "tags": "1110001010101101001111000100110001011100111010110101001111011100011100002121211222111211111221211111222121112222222222212111111221222111211212221111111111111111111111111111", "positions_angstrom": [[7.557, 9.72, 12.894], [2.152, 5.348, 10.563], [8.905, 5.474, 13.066], [3.056, 2.138, 5.494], [9.836, 2.84, 7.786], [6.588, 8.017, 8.743], [10.029, 6.566, 12.714], [6.633, 6.939, 7.539], [2.995, 6.651, 10.11], [5.746, 5.693, 7.051], [6.119, 3.561, 11.513], [9.728, 3.36, 6.232], [3.701, 1.008, 11.366], [0.293, 8.872, 9.017], [7.892, 8.933, 8.589], [0.554, 1.712, 9.865], [4.562, 0.267, 6.661], [6.863, 2.815, 7.726], [5.852, 6.642, 11.361], [9.099, 9.688, 10.801], [7.399, 2.872, 12.164], [6.662, 7.413, 10.219], [1.737, 2.535, 6.327], [1.404, 1.349, 7.403], [3.181, 6.99, 6.907], [0.531, 5.323, 10.32], [0.522, 5.616, 8.736], [4.098, 9.515, 7.528], [9.126, 9.55, 12.409], [1.328, 9.104, 16.945], [2.936, 9.624, 8.679], [5.341, 8.984, 8.417], [10.031, 4.957, 6.357], [10.006, 0.19, 13.14], [1.696, 6.51, 6.505], [1.747, 9.202, 9.713], [2.199, 7.946, 10.611], [2.436, 7.216, 15.146], [3.284, 7.019, 8.541], [5.412, 4.876, 8.412], [4.06, 0.352, 14.558], [2.791, 2.88, 9.886], [4.326, 6.527, 10.97], [1.871, 3.975, 7.096], [4.732, 3.398, 12.373], [6.883, 3.196, 6.132], [1.923, 5.703, 14.715], [3.98, 3.377, 13.745], [3.531, 8.483, 6.405], [3.064, 4.67, 14.027], [0.426, 2.668, 5.372], [2.514, 8.655, 15.886], [5.512, 3.273, 8.527], [0.095, 1.511, 8.359], [1.551, 2.351, 12.382], [0.828, 6.047, 13.595], [3.449, 1.834, 14.085], [9.602, 8.108, 13.024], [6.562, 4.777, 6.002], [5.031, 9.98, 13.595], [6.644, 8.411, 15.0], [9.289, 9.544, 9.178], [9.449, 0.382, 8.261], [4.343, 6.039, 6.326], [8.344, 2.953, 5.524], [6.281, 8.951, 13.438], [5.703, 2.933, 10.081], [5.94, 7.571, 12.704], [0.892, 5.282, 7.197], [4.426, 1.811, 6.284], [4.299, 2.592, 7.708], [5.72, 2.302, 5.436], [7.844, 1.946, 25.277], [0.834, 3.481, 21.534], [2.591, 0.802, 25.696], [6.032, 0.397, 20.403], [4.343, 1.952, 25.276], [6.039, 9.447, 21.944], [7.962, 3.359, 21.581], [2.588, 6.056, 25.704], [0.84, 3.206, 23.698], [9.591, 8.496, 25.646], [6.182, 4.207, 21.934], [7.476, 1.773, 20.523], [9.651, 0.422, 20.472], [6.095, 0.802, 25.7], [2.394, 7.854, 20.433], [7.771, 6.645, 16.998], [0.72, 4.7, 19.832], [7.894, 8.515, 21.618], [9.528, 9.595, 22.034], [0.838, 5.731, 23.89], [4.338, 7.206, 25.274], [1.262, 8.069, 18.853], [9.591, 9.863, 24.167], [2.842, 0.605, 20.37], [4.33, 4.654, 21.179], [9.72, 2.103, 21.61], [9.37, 5.657, 20.002], [8.07, 6.711, 21.002], [9.588, 6.054, 25.707], [0.84, 1.949, 25.277], [6.092, 9.867, 24.171], [2.807, 9.968, 22.007], [6.09, 6.058, 25.703], [10.024, 7.258, 19.062], [7.918, 9.788, 20.079], [2.55, 4.45, 22.057], [7.843, 0.481, 23.879], [6.09, 3.244, 25.651], [9.592, 3.24, 25.659], [2.59, 9.87, 24.168], [2.587, 8.497, 25.64], [0.84, 8.457, 23.687], [7.841, 7.203, 25.276], [0.84, 0.484, 23.881], [9.59, 4.613, 24.184], [7.85, 3.204, 23.698], [6.087, 8.498, 25.646], [2.897, 0.678, 18.256], [4.341, 8.458, 23.688], [2.124, 6.521, 17.985], [2.029, 4.642, 18.192], [6.321, 8.83, 17.762], [4.839, 0.695, 15.914], [4.605, 10.304, 17.664], [4.472, 9.607, 19.775], [7.845, 8.453, 23.69], [4.34, 5.73, 23.891], [3.654, 4.416, 19.366], [4.344, 0.484, 23.884], [6.091, 4.618, 24.182], [2.592, 3.243, 25.651], [9.481, 1.183, 18.603], [9.586, 4.66, 21.929], [6.173, 0.926, 18.434], [0.839, 7.205, 25.273], [4.509, 1.614, 20.801], [3.997, 8.341, 21.434], [9.589, 0.797, 25.697], [0.821, 10.071, 19.59], [7.842, 5.73, 23.89], [2.588, 4.616, 24.18], [4.342, 3.206, 23.694], [10.119, 3.299, 16.041], [9.507, 4.854, 16.103], [1.553, 2.053, 20.44], [8.687, 2.419, 16.463], [10.249, 4.051, 10.877], [10.386, 6.585, 11.133], [8.26, 4.042, 19.57], [2.652, 9.964, 14.77], [4.864, 5.73, 16.624], [1.518, 4.803, 16.006], [3.882, 8.717, 16.73], [0.971, 1.111, 13.939], [0.557, 3.125, 17.614], [5.032, 4.073, 16.561], [6.395, 3.61, 17.476], [7.801, 2.244, 18.451], [10.275, 3.03, 14.26], [6.436, 5.161, 11.515], [9.182, 3.655, 12.435], [0.852, 0.725, 17.694], [2.217, 1.667, 10.878], [3.575, 3.343, 17.064], [0.713, 1.387, 15.865], [7.434, 8.244, 16.599], [8.829, 9.163, 16.663], [1.625, 10.333, 10.855], [4.744, 6.537, 21.213], [5.269, 3.564, 14.868]]}, "run_times": ["melt and quench of 2 cells with the learned potential PET-MAD, 64 runs (172 atoms): 2,296 to 7,483 s each on 4 vCPUs (AMD EPYC, Intel Xeon).", "r²SCAN relaxation, 128 runs (172 atoms): 174 to 1,281 s each on 16 vCPUs (AMD EPYC, Intel Xeon).", "HSE06 single point, 4 runs (172 atoms): 741 to 2,002 s each on 16 vCPUs (AMD EPYC, Intel Xeon)."]}